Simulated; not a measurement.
{"formula": "Y3Au4Si4", "space_group": "Immm", "property": "optical response and colour of a metal", "method": {"name": "r²SCAN", "program": "dft", "known_error": "In our tests on 21 metals, its reflectance near 633 nm missed the measured one by 4 percentage points in the median, but by 19 to 28 in copper, TiN and AuAl₂, and in an earlier test by 38 in VN."}, "notes": ["The spectrum is that of independent particles, without local fields or spin–orbit coupling. The free electrons' damping isn't calculated, but taken as 0.1 eV. The transitions between bands are smeared by 0.1 eV, and their lifetimes, which would smooth peaks and dips, are left out.", "A reflectance is a flat surface's at normal incidence, and the colour is that of its mirror reflection in daylight. They and ε are means over polarisations. The film is free-standing and has that mean ε, and the sunlight is AM1.5G. The sphere is far smaller than the wavelength, and a value for a range is a mean over photon energy. The dip is the lowest clear local minimum from 390 to 750 nm, and its place is only rough.", "r²SCAN puts the filled d bands of Au too high, so any transitions from them begin too low, in a true metal by some tenths of an eV.", "The lowest plasmon is taken as the first energy at which ε₁ rises through zero with an ε₂ under 2, or under 5 if that zero is sharp. The strongest peak of energy loss can lie far higher. Over 8 eV ε₁ often grazes zero, so the plasmon can be many eV wide, and another zero could have counted. Its energy hasn't been tested against measurement."], "structure": {"cell": {"a": 4.135, "b": 4.212, "c": 24.839}, "sites": [["Y", "2a", 0, 0, 0], ["Y", "4j", 0.5, 0, 0.3529], ["Au", "4i", 0, 0, 0.2523], ["Au", "4j", 0.5, 0, 0.094], ["Si", "4i", 0, 0, 0.4529], ["Si", "4j", 0.5, 0, 0.1903]], "relaxed_in": "r²SCAN", "starting_structure": "a calculated one from the Open Quantum Materials Database"}, "values": {"unscreened_plasma_energy_of_free_electrons_eV": 3.6, "least_unscreened_plasma_energy_over_polarisations_eV": 2.32, "polarisation_of_plasmon_and_onset": "along b", "lowest_plasmon_eV": 15.48, "interband_onset_eV": null, "reflectance_percent": {"450 nm": 39, "550 nm": 42, "633 nm": 40, "650 nm": 41}, "permittivity_at_633_nm": {"ε1": 3.3, "ε2": 10}, "dip_in_reflectance": {"wavelength_nm": 470, "reflectance_percent": 39}, "interband_ε2": {"0.5 eV": 47, "0.75 eV": 41, "1 eV": 26, "1.25 eV": 24, "1.5 eV": 17, "2 eV": 10, "3 eV": 12, "5 eV": 10}, "colour_CIELAB": {"L*": 70, "a*": -1, "b*": 2, "C*": 2}, "sunlight_absorbed_by_an_opaque_piece_percent": 49, "daylight_through_a_10_nm_film_percent": 36, "width_of_hyperbolic_range_eV": 0.0, "absorption_of_a_small_sphere_in_water_um2_per_um3": {"400 to 700 nm": 16, "700 to 1350 nm": 8.0}, "mean_interband_ε2_from_800_to_2500_nm": 30}, "ground_state": {"method": "r²SCAN", "program": "dft", "energy_above_hull_meV_per_atom": 0, "magnetic_order": "none"}, "notes_on_the_results": {"notes": ["The free electrons' plasma energy is 3.60 eV (4.0 along a, 4.2 along b and 2.3 along c). The plasmon is given for light polarised along b, where the crystal conducts best. That polarisation's ε₁ first rises through zero at 1.65 eV, but with an ε₂ of 10 that is too damped to count as a plasmon. The lowest zero that is sharp, or has little loss, is the plasmon at 15.48 eV.", "Up to 8 eV, the mean ε₂ of the transitions between bands has a local peak of 13 at 3.6 eV. For light polarised along b, the ε₂ of the transitions between bands is already over 1 at 0.3 eV, the lowest energy that is looked at, so no onset is given. A clear window, in which it stays under 1 just above the plasmon, is looked for only where the plasmon lies under 5 eV.", "At 633 nm, by axis, ε is 7.0 + 9.4i along a, 5.7 + 9.9i along b and −2.8 + 12i along c. Depending on the polarisation, it reflects 35% along a, 36% along b and 50% along c, a contrast of 15 points.", "The absorption of a small sphere of it in water has no strong, clear peak between 0.5 and 5 eV, but rises to 48 μm² per μm³ by 5 eV. The sphere's plasmon needs ε₁ near −3.5 and a small ε₂.", "From 1.03 eV to 2.17 eV, ε₁ is negative for one polarisation and positive for another, and that is the widest of several such stretches. But to count as hyperbolic it has to be larger in size than ε₂ in both, and no such range is 0.05 eV wide. Within that stretch it comes nearest at 1.83 eV, where ε is 3.8 + 9.1i along a, 3.7 + 9.5i along b and −5.5 + 13i along c."]}, "run_times": {"this_property": ["r²SCAN single point with independent-particle optics (11 atoms, 288 k-points, 78 empty bands, k·p interpolation between the k-points): 31 min on 4 vCPUs (AMD EPYC)."]}}